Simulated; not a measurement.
{"formula": "Ba2MnHfSe5", "space_group": "Cmc2_1", "property": "band gap", "method": {"name": "HSE06, without phonons or spin–orbit coupling, but for the values that name the coupling", "program": "dft", "known_error": "In our tests on eight chalcogenides of divalent manganese, HSE06 missed the measured gap by 0.3 eV on average, and was about 1 eV too narrow in the one oxide."}, "notes": ["Whether the gap is direct is judged in the zone of the magnetic cell, which is twice as large as the crystal's primitive cell and folds its bands.", "That is with the moments along c, and is only an estimate, since a magnet's band edges may be other states in the two methods.", "The remaining notes are on the crystal's structure and ground state.", "r²SCAN+rVV10 can choose the wrong magnetic order, or give one to a crystal that really has none."], "values": {"band_gap_eV": 1.46, "gap_type": "indirect", "least_direct_gap_eV": 1.56, "band_gap_with_spin_orbit_eV": 1.4}, "structure": {"cell": {"a": 4.145, "b": 18.507, "c": 13.122}, "sites": [["Ba", "4a", 0, 0.1116, 0], ["Ba", "4a", 0, 0.1272, 0.3743], ["Mn", "4a", 0, 0.4386, 0.2429], ["Hf", "4a", 0, 0.2077, 0.6676], ["Se", "4a", 0, 0.0624, 0.6364], ["Se", "4a", 0, 0.2866, 0.0337], ["Se", "4a", 0, 0.3052, 0.3081], ["Se", "4a", 0, 0.3475, 0.6835], ["Se", "4a", 0, 0.5006, 0.4074]], "relaxed_in": "r²SCAN+rVV10", "starting_structure": "a calculated one from the Alexandria database"}, "ground_state": {"method": "r²SCAN+rVV10", "program": "dft", "energy_above_hull_meV_per_atom": 34, "band_gap_eV": 0.91, "band_gap_with_spin_orbit_eV": 0.85, "magnetic_order": "antiferromagnetic"}, "notes_on_the_results": {"notes": ["The gap with spin–orbit coupling is HSE06's, less the 0.06 eV that the coupling takes from the gap in r²SCAN+rVV10 on this structure."]}, "run_times": {"this_property": ["HSE06 single point with band energies (36 atoms, 4 k-points, bands at 7 k-points, spin-polarised): 2.4 min on 32 vCPUs (AMD EPYC)."]}}